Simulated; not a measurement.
{"formula": "Bi2MgNiO6", "space_group": "P2_1/c", "property": "phonon spectrum", "method": {"name": "harmonic phonons by finite displacements in r²SCAN+U", "program": "Our DFT code for the forces and phonopy 4.13 for the interpolation, with our own scripts for the force constants and sums", "known_error": "In our tests of r²SCAN, 11 of 136 crystals with a measured structure had an imaginary mode, and in 7 crystals whose lowest mode was at 20i to 73i cm⁻¹, VASP's lay within 9 cm⁻¹ of it."}, "notes": ["The force constants are from frozen waves at 8 distinct wavevectors, on a superlattice that is at least 10 Å across.", "The electrons are smeared by 0.15 eV, which weakens any anomaly that comes from the Fermi surface.", "The zone's boundary is listed only where a wave doubles the cell.", "r²SCAN can invent an imaginary mode in a magnetic metal: in our test it gave a stable ferromagnet (hcp Co) a large one, in two programs.", "The k-points can move a metal's low modes far: in our tests a denser mesh raised one by half in one metal, and made a large imaginary one real in another.", "The dispersion's lines are in the reciprocal axes of the conventional cell, and run from Γ up to the wave that doubles the primitive cell. A point with * is interpolated, which is least sure for the lowest branches, and can make a real mode imaginary.", "A negative frequency is an imaginary one.", "Wavevectors q are in the reciprocal axes of the conventional cell.", "The vibrations are calculated without spin–orbit coupling, which can shift them with such heavy atoms.", "The remaining notes are on the crystal's structure and ground state.", "r²SCAN+U can choose the wrong magnetic order, or give one to a crystal that really has none."], "caution": "Some of these results are doubtful; see the notes after them.", "structure": {"cell": {"a": 5.342, "b": 5.672, "c": 9.393, "beta": 124.1}, "sites": [["Bi", "4e", 0.2202, 0.0576, 0.7353], ["Mg", "2a", 0, 0, 0], ["Ni", "2d", 0.5, 0, 0.5], ["O", "4e", 0.1272, 0.1797, 0.4527], ["O", "4e", 0.2372, 0.6944, 0.4229], ["O", "4e", 0.3844, 0.061, 0.2537]], "relaxed_in": "r²SCAN+U (U = 2.4 eV on Ni)", "starting_structure": "a calculated one from the Alexandria database"}, "values": {"has_imaginary_modes": true, "most_imaginary_frequency_cm-1": -283, "most_imaginary_at": "Γ", "highest_frequency_cm-1": 537, "optical_frequencies_at_gamma_cm-1": [-283, -222, 64, 65, 71, 84, 85, 90, 112, 123, 145, 148, 154, 165, 177, 197, 204, 227, 233, 235, 251, 252, 260, 274, 282, 290, 291, 300, 300, 305, 311, 326, 327, 340, 346, 354, 360, 364, 375, 375, 379, 389, 399, 402, 418, 427, 432, 443, 445, 464, 468, 471, 474, 504, 512, 517, 532], "frequencies_at_zone_boundary_cm-1": {"q = (0, 0, 1/2)": [-244, -244, 50, 50, 58, 58, 67, 67, 78, 78, 109, 109, 135, 135, 152, 152, 168, 168, 186, 186, 239, 239, 248, 248, 251, 251, 275, 275, 290, 290, 295, 295, 308, 308, 321, 321, 348, 348, 354, 354, 361, 361, 389, 389, 397, 397, 424, 424, 431, 431, 439, 439, 463, 463, 474, 474, 509, 509, 522, 522], "q = (1/2, 0, 0)": [-79, 38, 65, 67, 79, 81, 90, 90, 95, 101, 107, 117, 131, 156, 159, 162, 181, 186, 189, 194, 213, 220, 230, 238, 257, 257, 257, 267, 281, 285, 297, 300, 312, 316, 330, 332, 343, 345, 376, 378, 379, 380, 381, 383, 390, 393, 396, 414, 422, 423, 424, 441, 459, 468, 478, 489, 498, 509, 527, 533], "q = (1/2, 0, 1/2)": [-24, -24, 69, 69, 73, 73, 77, 77, 91, 91, 121, 121, 128, 128, 172, 172, 188, 188, 195, 195, 212, 212, 235, 235, 253, 253, 274, 274, 280, 280, 302, 302, 310, 310, 334, 334, 354, 354, 357, 357, 383, 383, 387, 387, 396, 396, 407, 407, 417, 417, 430, 430, 462, 462, 482, 482, 500, 500, 535, 535], "q = (0, 1/2, 1/2)": [16, 16, 58, 58, 72, 72, 72, 72, 107, 107, 119, 119, 131, 131, 153, 153, 172, 172, 210, 210, 231, 231, 231, 231, 258, 258, 259, 259, 280, 280, 301, 301, 319, 319, 322, 322, 347, 347, 359, 359, 376, 376, 391, 391, 403, 403, 409, 409, 436, 436, 437, 437, 459, 459, 467, 467, 505, 505, 524, 524], "q = (0, 1/2, 0)": [30, 30, 48, 48, 69, 69, 80, 80, 90, 90, 107, 107, 125, 125, 150, 150, 187, 187, 211, 211, 229, 229, 236, 236, 247, 247, 274, 274, 282, 282, 286, 286, 324, 324, 334, 334, 350, 350, 363, 363, 375, 375, 378, 378, 395, 395, 415, 415, 434, 434, 440, 440, 450, 450, 476, 476, 505, 505, 525, 525], "q = (1/2, 1/2, 0)": [42, 42, 68, 68, 72, 72, 75, 75, 111, 111, 118, 118, 164, 164, 166, 166, 187, 187, 199, 199, 209, 209, 220, 220, 252, 252, 256, 256, 287, 287, 305, 305, 329, 329, 333, 333, 349, 349, 360, 360, 369, 369, 378, 378, 405, 405, 415, 415, 434, 434, 445, 445, 451, 451, 468, 468, 512, 512, 518, 518], "q = (1/2, 1/2, 1/2)": [45, 45, 60, 60, 72, 72, 74, 74, 106, 106, 130, 130, 157, 157, 163, 163, 185, 185, 195, 195, 203, 203, 219, 219, 253, 253, 278, 278, 284, 284, 302, 302, 315, 315, 338, 338, 350, 350, 351, 351, 375, 375, 389, 389, 406, 406, 418, 418, 426, 426, 440, 440, 456, 456, 461, 461, 516, 516, 517, 517]}, "dispersion_cm-1": {"(ζ, 0, 0)": {"ζ = 0": [-283, -222, 0, 0, 0, 64, 65, 71, 84, 85, 90, 112, 123, 145, 148, 154, 165, 177, 197, 204, 227, 233, 235, 251, 252, 260, 274, 282, 290, 291, 300, 300, 305, 311, 326, 327, 340, 346, 354, 360, 364, 375, 375, 379, 389, 399, 402, 418, 427, 432, 443, 445, 464, 468, 471, 474, 504, 512, 517, 532], "ζ = 1/4*": [-196, -136, 30, 43, 54, 56, 69, 83, 91, 91, 100, 114, 116, 143, 147, 163, 170, 180, 194, 196, 205, 226, 235, 239, 252, 262, 273, 274, 285, 293, 299, 307, 311, 312, 329, 332, 338, 351, 354, 365, 367, 373, 376, 390, 392, 399, 411, 420, 423, 423, 434, 440, 460, 463, 468, 489, 504, 508, 527, 531], "ζ = 1/2": [-79, 38, 65, 67, 79, 81, 90, 90, 95, 101, 107, 117, 131, 156, 159, 162, 181, 186, 189, 194, 213, 220, 230, 238, 257, 257, 257, 267, 281, 285, 297, 300, 312, 316, 330, 332, 343, 345, 376, 378, 379, 380, 381, 383, 390, 393, 396, 414, 422, 423, 424, 441, 459, 468, 478, 489, 498, 509, 527, 533]}, "(0, ζ, 0)": {"ζ = 0": [-283, -222, 0, 0, 0, 64, 65, 71, 84, 85, 90, 112, 123, 145, 148, 154, 165, 177, 197, 204, 227, 233, 235, 251, 252, 260, 274, 282, 290, 291, 300, 300, 305, 311, 326, 327, 340, 346, 354, 360, 364, 375, 375, 379, 389, 399, 402, 418, 427, 432, 443, 445, 464, 468, 471, 474, 504, 512, 517, 532], "ζ = 1/4*": [-185, -140, 40, 43, 47, 64, 69, 76, 84, 88, 99, 107, 116, 133, 142, 155, 164, 187, 201, 214, 216, 231, 233, 242, 249, 266, 266, 272, 278, 282, 295, 298, 308, 318, 326, 331, 338, 350, 362, 362, 365, 371, 381, 384, 396, 400, 405, 415, 426, 431, 440, 446, 465, 468, 471, 474, 503, 510, 519, 530], "ζ = 1/2": [30, 30, 48, 48, 69, 69, 80, 80, 90, 90, 107, 107, 125, 125, 150, 150, 187, 187, 211, 211, 229, 229, 236, 236, 247, 247, 274, 274, 282, 282, 286, 286, 324, 324, 334, 334, 350, 350, 363, 363, 375, 375, 378, 378, 395, 395, 415, 415, 434, 434, 440, 440, 450, 450, 476, 476, 505, 505, 525, 525]}, "(0, 0, ζ)": {"ζ = 0": [-283, -222, 0, 0, 0, 64, 65, 71, 84, 85, 90, 112, 123, 145, 148, 154, 165, 177, 197, 204, 227, 233, 235, 251, 252, 260, 274, 282, 290, 291, 300, 300, 305, 311, 326, 327, 340, 346, 354, 360, 364, 375, 375, 379, 389, 399, 402, 418, 427, 432, 443, 445, 464, 468, 471, 474, 504, 512, 517, 532], "ζ = 1/4*": [-271, -226, 30, 33, 40, 63, 70, 78, 82, 84, 84, 115, 124, 144, 148, 155, 163, 175, 193, 196, 231, 239, 241, 248, 251, 258, 276, 277, 290, 291, 298, 300, 304, 311, 323, 324, 343, 348, 355, 358, 365, 366, 370, 389, 400, 401, 408, 421, 428, 431, 442, 443, 463, 468, 473, 473, 506, 511, 517, 529], "ζ = 1/2": [-244, -244, 50, 50, 58, 58, 67, 67, 78, 78, 109, 109, 135, 135, 152, 152, 168, 168, 186, 186, 239, 239, 248, 248, 251, 251, 275, 275, 290, 290, 295, 295, 308, 308, 321, 321, 348, 348, 354, 354, 361, 361, 389, 389, 397, 397, 424, 424, 431, 431, 439, 439, 463, 463, 474, 474, 509, 509, 522, 522]}}, "density_of_states": {"bin_width_cm-1": 40, "percent_of_modes": [2, 9, 8, 5, 7, 7, 8, 9, 10, 10, 10, 7, 4, 3], "percent_imaginary": 1.9}, "mean_frequency_cm-1": null, "zero_point_energy_meV_per_atom": null, "vibrational_entropy_J_per_K_mol_atoms": null, "isochoric_heat_capacity_J_per_K_mol_atoms": null}, "ground_state": {"method": "r²SCAN+U", "program": "our DFT code", "energy_above_hull_meV_per_atom": 78, "magnetic_order": "antiferromagnetic"}, "notes_on_the_results": {"notes": ["The imaginary modes weren't calculated again with more k-points, although too few can make one where the bands are steep.", "There are imaginary modes at 4 of the 8 wavevectors that were calculated. The lowest calculated mode is 283i cm⁻¹ at Γ. It has 97% of its kinetic energy on O. O moves furthest. So the crystal, as calculated, would distort at 0 K.", "The sums over the modes don't count as values, since they need every mode to be real. With every imaginary mode, which is 1.9% of all, taken as a real one of the same size, the sums over the zone give a mean frequency of 282 cm⁻¹, a zero-point energy of 52.5 meV per atom, and at 298 K an entropy of 24.1 and a heat capacity of 20.9 J/(K·mol of atoms).", "It's calculated as a metal, without LO–TO splitting, so if the real crystal has a gap, the top of each band of modes may be too low.", "The forces are those of its calculated antiferromagnetic order at 0 K.", "The remaining notes are on the crystal's structure and ground state.", "The crystal comes out as a metal with its U, which suits insulators: a U favours moments, and an order of charges or orbitals that would open a gap can be missed."]}, "run_times": {"this_property": ["Our DFT code, r²SCAN+U single point, 145 runs (spin-polarised): from 39 s (20 atoms, 192 k-points) to 4.4 min (40 atoms, 96 k-points) on 16 vCPUs, summing to 6.2 h.", "phonopy, phonon spectrum and thermal properties from given force constants (20 atoms): 2 s on 4 vCPUs (Intel Xeon).", "phonopy, phonon density of states from given force constants (20 atoms): 2 s on 4 vCPUs (Intel Xeon).", "phonopy, phonon dispersion from given force constants (20 atoms): 1 s on 4 vCPUs (Intel Xeon).", "Together these used 100 vCPU-hours."]}}